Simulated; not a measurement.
{"formula": "CoFeO(PO4)", "space_group": "Pnma", "property": "lattice thermal conductivity", "of": {"temperature_K": 300}, "method": {"name": "the phonons' Boltzmann equation with three-phonon, four-phonon and isotope scattering but none by spins, and wave-like tunnelling between branches, on forces from r²SCAN+U", "program": "The DFT code, phono3py 4.13 and FourPhonon 1.3, with our own scripts for the force constants", "known_error": "In our test of r²SCAN near 300 K on 44 crystals that are bonded in three dimensions, it lay typically 13% above single crystals' measured values and 50% above polycrystals', and one in ten was off by a factor of 2. None of those was a metal or a magnet, or held hydrogen."}, "notes": ["The conductivity is a mean over directions, for the perfect lattice as it is at 0 K, whether or not that survives to this temperature.", "The force constants were fitted to the forces in 46 randomly displaced supercells, with Born charges found by perturbation theory with PBEsol+U, on the crystal as relaxed in that, with a U of 3.32 eV on Co and 3.5 eV on Fe.", "The forces are those of the antiferromagnetic state that was calculated, at 0 K. Heat that the spins carry is left out, and so is their scattering of phonons. That scattering would lower the lattice's part, above all where the spins are disordered. In our test at 300 K, MnF₂, MnO and MnTe, and NiO and Fe₂O₃ with a U, came out at 0.7 to 1.4 times their measured conductivities, but Cr₂O₃ at 3.4 times.", "The strongest bonds set the cubic forces' share, which says little of a loosely held atom.", "The carriers' medians are weighted by the heat that each mode carries, and that of the free path needn't be the product of the other two. These medians follow whichever modes still carry the heat, so more scattering can raise them.", "Branches are counted from the lowest at each wavevector.", "The phonons' mesh has 175 wavevectors, and a listed mode's share of the heat is that of all its equivalent wavevectors together. The modes nearest Γ also stand for the longer waves that the mesh misses, so their shares, and those of the lowest frequencies, depend on the mesh.", "Tunnelling between branches is in the conductivity, and is left out of the shares of the heat and of the medians.", "An element's sites are numbered in the order in which the structure lists them.", "The heat capacity and the diffusivity too are the vibrations' alone.", "Wavevectors q are in the reciprocal axes of the conventional cell.", "The remaining notes are on the crystal's structure and ground state.", "In our tests on oxides, the gap in r²SCAN with a U missed measured ones by 0.5 eV on average, and was about as often too wide as too narrow.", "r²SCAN+U can choose the wrong magnetic order, or give one to a crystal that really has none."], "values": {"conductivity_W_per_m_K": 3.5, "conductivity_by_axis_W_per_m_K": {"a": 2.7, "b": 5.0, "c": 3.0}, "isotopically_pure_conductivity_W_per_m_K": 3.6, "conductivity_in_100_nm_grains_W_per_m_K": 2.7, "conductivity_by_axis_within_one_100_nm_grain_W_per_m_K": {"a": 2.2, "b": 3.7, "c": 2.3}, "frequency_below_which_heat_is_carried_in_100_nm_grains_cm-1": {"50%": 82, "90%": 275}, "percent_of_heat_by_the_lowest_three_branches_in_100_nm_grains": 63, "lattice_thermal_diffusivity_mm2_per_s": 1.4, "isochoric_heat_capacity_MJ_per_m3_K": 2.62, "heat_carriers": {"median_free_path_nm": 22, "median_speed_km_per_s": 3.3, "median_lifetime_ps": 5.6, "percent_of_heat_capacity_that_carries_half_the_heat": 0.61}, "frequency_below_which_heat_is_carried_cm-1": {"50%": 65, "90%": 217}, "percent_of_heat_by_frequency_cm-1": {"0 to 50": 30, "50 to 100": 42, "100 to 150": 11, "150 to 200": 5, "200 to 250": 3, "250 to 300": 2, "300 to 350": 2, "over 350": 5}, "percent_of_heat_by_branch": {"1": 22, "2": 28, "3": 21, "4": 2, "5": 2, "6": 1, "7 to 96": 24}, "modes_that_carry_the_most_heat": [{"branch": 3, "at": "q = (0, 1/7, 0)", "equivalent_wavevectors": 2, "frequency_cm-1": 60, "speed_km_per_s": 7.8, "lifetime_ps": 14, "percent_of_heat": 5.5}, {"branch": 2, "at": "q = (0, 1/7, 0)", "equivalent_wavevectors": 2, "frequency_cm-1": 31, "speed_km_per_s": 4.1, "lifetime_ps": 46, "percent_of_heat": 5.2}, {"branch": 2, "at": "q = (0, 0, 1/5)", "equivalent_wavevectors": 2, "frequency_cm-1": 37, "speed_km_per_s": 4.0, "lifetime_ps": 32, "percent_of_heat": 4.6}, {"branch": 1, "at": "q = (0, 1/7, 0)", "equivalent_wavevectors": 2, "frequency_cm-1": 27, "speed_km_per_s": 3.6, "lifetime_ps": 40, "percent_of_heat": 3.4}, {"branch": 3, "at": "q = (1/5, 0, 0)", "equivalent_wavevectors": 2, "frequency_cm-1": 62, "speed_km_per_s": 6.2, "lifetime_ps": 9.2, "percent_of_heat": 3.2}, {"branch": 3, "at": "q = (0, 1/7, 1/5)", "equivalent_wavevectors": 4, "frequency_cm-1": 84, "speed_km_per_s": 6.4, "lifetime_ps": 5.5, "percent_of_heat": 3.1}, {"branch": 2, "at": "q = (1/5, 0, 1/5)", "equivalent_wavevectors": 4, "frequency_cm-1": 49, "speed_km_per_s": 3.7, "lifetime_ps": 15, "percent_of_heat": 3.0}, {"branch": 1, "at": "q = (1/5, 0, 0)", "equivalent_wavevectors": 2, "frequency_cm-1": 33, "speed_km_per_s": 3.5, "lifetime_ps": 24, "percent_of_heat": 2.7}], "heat_capacity_weighted_anharmonic_linewidth_percent_of_frequency": 2.5, "cubic_forces_at_classical_thermal_displacements_percent_of_harmonic": 14, "four_phonon_percent_of_heat_carrying_phonons_scattering": 12, "tunnelling_percent_of_conductivity": 14}, "structure": {"cell": {"a": 7.251, "b": 6.474, "c": 7.474}, "sites": [["Co", "4a", 0, 0, 0], ["Fe", "4c", 0.1486, 0.25, 0.2879], ["P", "4c", 0.3751, 0.25, 0.8625], ["O", "4c", 0.0489, 0.25, 0.5248], ["O", "4c", 0.201, 0.25, 0.9821], ["O", "4c", 0.4002, 0.25, 0.3527], ["O", "8d", 0.1299, 0.5587, 0.2398]], "relaxed_in": "r²SCAN+U (U = 2.3 eV on Co and 2.5 eV on Fe)", "starting_structure": "a measured one from the Crystallography Open Database"}, "ground_state": {"method": "r²SCAN+U", "program": "dft", "energy_above_hull_meV_per_atom": 0, "magnetic_order": "antiferromagnetic"}, "notes_on_the_results": {"notes": ["The conductivity would be 15% higher without four-phonon scattering, and unchanged in the relaxation-time approximation.", "Our own correction for the longest sound waves, which phono3py's mesh samples poorly, gives 15% of the conductivity.", "The grains' walls are taken to scatter every phonon. The conductivity in grains includes 0.50 W/(m K) of tunnelling, which was calculated again with the walls' scattering added to the modes' widths. The values by axis within one grain include tunnelling.", "Tunnelling isn't calculated again for the mean values without four-phonon scattering and with one isotope of each element, but is held at 0.50 W/(m K).", "By the fitted force constants, the lowest optical mode at Γ is 93 cm⁻¹, with 44% of its kinetic energy on Fe, 25% on O (13% on O4), 19% on Co and 12% on P; and the lowest mode of the waves that double the cell, at q = (1/2, 0, 0), is 62 cm⁻¹, moving the atoms mostly along c, with 35% of its kinetic energy on Fe, 34% on O (15% on O4), 16% on Co and 15% on P. A mode can be low because its atoms are heavy, so these shares needn't show which atom is held most loosely.", "A separate calculation of its harmonic spectrum, by frozen waves, found no imaginary mode at its own wavevectors."]}, "run_times": {"this_property": ["Drawing of randomly displaced supercells: 3 s on 4 vCPUs (Intel Xeon).", "r²SCAN+U single point, 50 runs (spin-polarised): from 58 s (96 atoms, 4 k-points) to 5.8 min (160 atoms, 2×2×2 k-mesh) on 16 vCPUs (AMD EPYC), summing to 2.2 h.", "PBEsol+U single point, 2 runs (32 atoms, 36 k-points, spin-polarised): 34 to 66 s each on 4 vCPUs (AMD EPYC).", "PBEsol+U single point (32 atoms, 120 k-points, spin-polarised): 35 s on 16 vCPUs (AMD EPYC).", "PBEsol+U search for the lowest filling of the orbitals (32 atoms, 8 k-points, spin-polarised, light settings): 2.9 min on 4 vCPUs (AMD EPYC).", "PBEsol+U relaxation (32 atoms, 36 k-points, spin-polarised, 7 steps): 26 s on 16 vCPUs (AMD EPYC).", "PBEsol+U single point with band energies, 2 runs (32 atoms, 120 k-points, spin-polarised): 49 s (bands at 60 k-points) and 66 s (bands at 76 k-points) on 16 vCPUs (AMD EPYC).", "PBEsol+U DFPT permittivity and Born charges with their ground state (32 atoms, 48 k-points, 192-point k-mesh for the field's response in a reduced basis, spin-polarised): 13 min on 16 vCPUs (AMD EPYC).", "phono3py and FourPhonon, phonon Boltzmann transport with three-phonon scattering and randomly sampled four-phonon processes, after a fit of force constants to given forces (32 atoms, 175 three-phonon q-points): 6.8 min on 16 vCPUs (AMD EPYC).", "Together these used 42 vCPU-hours."]}}